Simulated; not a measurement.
{"formula": "Ca3BiN", "space_group": "Pm-3m", "property": "point defect", "of": {"defect": "Ca vacancy"}, "method": {"name": "HSE06 supercell at one k-point, with the atoms held where r²SCAN left them after a search in PBEsol, and corrected for its size", "program": "VASP 6.6.1, with our DFT code for the band gap and the permittivities, and pydefect 0.10.1 for the correction", "known_error": "This sort of defect wasn't checked systematically, but donors' levels deeper than 0.1 eV were 0.3 eV from measured ones on average, and anion vacancies' 0.5 eV."}, "notes": ["At a charge of 0 or above, the vacancy's holes can bond the anions around it in many ways. So further starting structures brought those anions together, or moved one towards the empty site. The most promising new structures, if any, were also relaxed in r²SCAN, and count where it finds them clearly lower. A still lower one isn't ruled out.", "A shallow level's depth isn't the hybrid's own, since the model takes its mass and permittivity from the study in r²SCAN.", "The remaining notes are on the crystal's structure and ground state.", "The ground state's two gaps alone don't show whether spin–orbit coupling has inverted the bands.", "Without spin–orbit coupling, the gap in r²SCAN of a compound of Pb, Bi or Po can be far wider than the real one, as it is in PbTe and Bi₂Te₃.", "With spin–orbit coupling a gap in r²SCAN is usually too narrow, unless the bands are inverted, so it needn't be nearer the real one than the gap without."], "caution": "Some of these results are doubtful; see the notes after them.", "values": {"host_band_gap_eV": 1.05, "stable_charges": [0, -1, -2], "transition_levels": [{"charges": "0/-1", "above_valence_band_eV": 0.0, "below_conduction_band_eV": 1.05, "kind": "shallow acceptor"}, {"charges": "-1/-2", "above_valence_band_eV": 0.03, "below_conduction_band_eV": 1.03, "kind": "shallow acceptor"}]}, "structure": {"cell": {"a": 4.885}, "sites": [["Ca", "3c", 0, 0.5, 0.5], ["Bi", "1a", 0, 0, 0], ["N", "1b", 0.5, 0.5, 0.5]], "relaxed_in": "r²SCAN", "starting_structure": "a measured one from the Crystallography Open Database"}, "ground_state": {"method": "r²SCAN", "program": "our DFT code", "energy_above_hull_meV_per_atom": 0, "magnetic_order": "none"}, "notes_on_the_results": {"notes": ["Charges from +4 to −2 were calculated, in a supercell of 50 atoms whose images lie 10.9 Å apart. There, at one mean-value k-point, away from Γ, VASP relaxed 29 defect structures with PBEsol, and then, with r²SCAN, the best at each charge that the defect held. A relaxation stops, often at its first step in the second functional, once it is predicted to gain under 4 meV more in the first or 8 meV in the second, and that gain is counted. One that runs out of steps may have up to 50 meV left. The size correction (after Kumagai and Oba) uses a static permittivity of 24.", "VASP then ran HSE06 on two of the defect's structures and on the perfect cell, with the atoms held. Those are the states that were stable in r²SCAN or might become so, and the hybrid hasn't tested any other charge. The valence-band top is the perfect cell's highest level, moved by r²SCAN's step from its k-point to the true top, and the gap of 1.1 eV is HSE06's by our DFT code. These values leave out spin–orbit coupling, which narrows the ground state's gap by 0.34 eV.", "As the Fermi level rises through the gap, the defect's charge goes from 0 to −1, then −2. (0/−1) is shallow: no deeper state of its hole was found, and a hydrogen-like model with a calculated band mass of 0.27 free-electron masses binds it by under 0.01 eV. (−1/−2) is shallow: no deeper state of its hole was found, and a hydrogen-like model with a calculated band mass of 0.27 free-electron masses binds it by roughly 0.025 eV. No positive state was found to be stable in the gap.", "Counting from the valence-band top, the study from r²SCAN's energies, in the same gap, has (0/−1) shallow, under 0.01 eV from the valence-band top by a hydrogen-like model; (−1/−2) shallow, about 0.025 eV from the valence-band top by a hydrogen-like model.", "At a charge of −2, its 2 nearest N (at first 2.44 Å away) move about 0.2 Å outwards.", "In HSE06 some of the charge is in a band at a charge of −1, so that state is left out.", "These further numbers aren't settled. A state at a charge of −1 isn't counted, since some of the charge is in a band. If it is counted, then by HSE06's own states, at −1 and −2, (−1/−2) lies 0.09 eV inside the valence band. The energy of so spread a hole depends on the cell. At its one k-point, the perfect crystal's highest filled level lies 0.48 eV below the valence-band top, and the hole gains up to 0.11 eV by exchange with itself."]}, "run_times": {"this_property": ["Our DFT code, HSE06 single point (5 atoms, 128 k-points): 8 s on 16 vCPUs (AMD EPYC).", "Our DFT code, r²SCAN single point with band energies (5 atoms, 256 k-points, bands at 4 k-points): 8 s on 4 vCPUs (Intel Xeon).", "Our DFT code, r²SCAN DFPT Γ-point phonons, permittivity and Born charges with their ground state (5 atoms, 500 k-points, 2,916-point k-mesh for the density and further k-points of its own for the field's response): 59 s on 4 vCPUs (AMD EPYC 9R45).", "pydefect, finite-size charge corrections, 32 runs: 2 to 3 s each on 4 vCPUs, summing to 66 s.", "Its runs, timed or not, include those on the perfect crystal, and the semilocal search for the defect's structures."]}}